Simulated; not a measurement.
{"material": "amorphous Ti₆₀Zr₂₈Mg₁₂ oxide", "nominal_atomic_percent": {"Mg": 4.17, "O": 65.28, "Ti": 20.83, "Zr": 9.72}, "how_its_cells_were_made": "The learned potential PET-MAD-S 1.6 cooled 6 melts of about 101 atoms (starting temperature 3300 to 4000 K) at 73 to 89 K/ps, with its pressure corrected to DFT's, to 45% of their starting temperature, and then to 300 K in a few ps. VASP, in r²SCAN+rVV10 without spin, then relaxed each glass's atoms and volume at 0 K. Springs kept the hot anions from pairing. So fast a quench leaves more disorder than a real glass has, and the composition may really crystallise or unmix.", "cells": 6, "density": {"method": "The volume that VASP's r²SCAN+rVV10 gave after the learned potential's quench.", "known_error": "It was 4% from the measured density (root mean square) in 45 oxide glasses and dense films.", "g_per_cm3": 4.38}, "thermal_conductivity": {"method": "Calculated by the harmonic theory of Allen and Feldman, in r²SCAN+rVV10 without spin, by our plane-wave PAW DFT code. That relaxed each cell's atoms again at its volume, to 0.003 eV/Å, and found its force constants by perturbation theory, at 500 eV and Γ. They were interpolated to 4×4×4 wavevectors, with the long-ranged forces of the Born charges. A mode's diffusivity sums its couplings to the others by the heat flux, and we gave that sum's delta function a Gaussian's standard deviation of 1.2 meV, which is four spacings of the lower half of the modes. The modes have Bose–Einstein statistics, and the structure is frozen at every temperature. Anharmonicity, the long free paths of sound waves, any electrons' heat and a film's interfaces are left out.", "known_error": "It usually reads low, and it failed its check on films. For about 55 bulk oxide glasses at room temperature, it gave a median 0.8 of the measured value, and 0.65 to 1.1 for eight in ten. About a quarter of those were measured as diffusivities, which we multiplied by our own heat capacities. For 19 oxide and nitride films the median was 0.8 too, but that range was 0.5 to 1.6, and it predicted the changes between one laboratory's films no better than assuming none. In–Zn and In–Ga–Zn oxides read 0.45 to 0.75, and no oxide of Hf or Zr could be checked. Other temperatures are nearly unchecked, and the cold values can be much lower still, as Si₃N₄'s was at 100 K.", "numerical_tests": "In tests on three to fourteen oxide cells each, other k-points, a higher cutoff or HSE06 moved the value at 300 K by under 2%. Twice the atoms moved Al₂O₃'s by 2%, and SiO₂'s by −1 ± 8%. VASP's force constants, with our own sum, agreed within 3% in two cells.", "at_300_k_w_per_m_k": 1.15, "its_standard_error_over_the_cells": 0.01, "by_cell_at_300_k_w_per_m_k": {"1": 1.17, "2": 1.19, "3": 1.12, "4": 1.16, "5": 1.1, "6": 1.16}, "thermal_diffusivity_at_300_k_mm2_per_s": 0.435, "by_temperature_w_per_m_k": {"100 K": 0.512, "150 K": 0.758, "200 K": 0.936, "250 K": 1.06, "300 K": 1.15, "400 K": 1.26, "500 K": 1.32, "600 K": 1.36}}, "minimum_thermal_conductivity": {"method": "Cahill and Pohl's formula, for comparison, with the speeds of sound from Voigt's averages of VASP's r²SCAN+rVV10 elastic constants. For those a learned potential proposed how the ions follow a strain.", "known_error": "For about 75 oxides and nitrides, the value at 300 K was a median 1.0 times the measured one, and 0.7 to 1.6 for eight in ten. Such cells' Young's moduli average about a fifth under the measured ones, so the speeds are probably a tenth low.", "longitudinal_and_transverse_speeds_km_per_s": [6.44, 3.38], "at_300_k_w_per_m_k": 1.2, "at_high_temperature_w_per_m_k": 1.4}, "thermodynamics": {"method": "Our harmonic sums over the same r²SCAN+rVV10 modes of our DFT code, at constant volume.", "known_error": "They weren't checked against measurements. They leave out anharmonicity, expansion, the glass transition and the configurational entropy.", "heat_capacity_j_per_g_k": {"100 K": 0.213, "150 K": 0.351, "200 K": 0.461, "250 K": 0.544, "300 K": 0.604, "400 K": 0.682, "500 K": 0.726, "600 K": 0.753}, "vibrational_entropy_at_300_k_j_per_k_and_mole_of_atoms": 17.2, "zero_point_energy_mev_per_atom": 73.2}, "vibrations": {"method": "Our sums over the same harmonic r²SCAN+rVV10 modes and Allen–Feldman diffusivities of our DFT code, with the cells pooled. A participation ratio is 1 where all atoms share a mode's energy equally.", "known_error": "They weren't checked against measurements. In four cells of various glasses, VASP's wavenumbers agreed within about 5 cm⁻¹ (root mean square). So small a cell describes the lowest band poorly, and overstates a localised mode's participation ratio.", "columns": ["per cent of the modes", "their mean diffusivity in mm²/s", "per cent of the conductivity at 300 K", "their mean participation ratio at Γ", "per cent of the infrared intensity at Γ, by the Born charges of every cell"], "by_wavenumber_per_cm": {"0 to 50": [0.7, 1.661, 3.6, 0.15, 0.0], "50 to 100": [3.9, 0.767, 9.3, 0.3, 0.5], "100 to 150": [7.1, 0.573, 12.3, 0.35, 1.8], "150 to 200": [8.4, 0.506, 12.6, 0.41, 3.4], "200 to 250": [9.2, 0.457, 12.0, 0.45, 5.8], "250 to 300": [8.9, 0.435, 10.5, 0.47, 9.8], "300 to 350": [8.6, 0.404, 8.9, 0.47, 11.1], "350 to 400": [8.3, 0.388, 7.7, 0.47, 11.9], "400 to 450": [7.8, 0.35, 6.1, 0.45, 12.1], "450 to 500": [7.3, 0.321, 4.9, 0.41, 11.3], "500 to 550": [6.4, 0.287, 3.5, 0.37, 9.2], "550 to 600": [5.8, 0.266, 2.7, 0.34, 8.2], "600 to 650": [4.6, 0.264, 1.9, 0.31, 5.3], "650 to 700": [3.1, 0.258, 1.1, 0.29, 3.1], "700 to 750": [2.9, 0.292, 1.1, 0.3, 2.0], "750 to 800": [3.1, 0.301, 1.0, 0.27, 1.7], "800 to 850": [2.2, 0.242, 0.5, 0.19, 1.3], "850 to 900": [1.3, 0.225, 0.3, 0.09, 1.2], "900 to 950": [0.3, 0.185, 0.0, 0.07, 0.3]}}, "dielectric_response": {"method": "Perturbation theory in r²SCAN+rVV10 by our DFT code, on a shifted 2×2×2 mesh, with the ions' part from the harmonic modes at Γ. One soft mode can dominate that part in a cell, so these are medians over every cell.", "known_error": "These weren't themselves checked against measurements. In 356 oxide cells both constants were a median 2% above those of a method in VASP, whose static constant erred by about 25% against measured oxides. That one was 1.6 to 1.8 times too high for five of nine films with much La or Zr, and only 0.4 to 0.6 of the four highest measured constants, those of Nb₂O₅, SrTa₂O₆, LaLuO₃ and a bismuth borate.", "electronic_dielectric_constant": 5.04, "static_dielectric_constant": 24.8, "mean_born_charges_e": {"Mg": 2.32, "O": -2.54, "Ti": 5.07, "Zr": 5.38}}, "run_times": ["r²SCAN+rVV10 relaxation, perturbation theory with a field and Allen–Feldman sums in our DFT code, 6 runs (100 to 101 atoms): 500 to 611 s each on 16 vCPUs (AMD EPYC)."]}